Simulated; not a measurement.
{"formula": "HoFe2Si2", "space_group": "I4/mmm", "property": "magnetic ground state among collinear orders", "method": {"name": "r²SCAN", "program": "our DFT code", "known_error": "On metals of V to Ni other than oxides and halides in our tests, it told rightly whether a magnet has a net moment or is an antiferromagnet in 82 of 96, made strong magnets' net moments 14% too large on average, and gave moments to 13 of 22 that have no magnetic order. Its competing phases and elements may have used one too. Put on one zero, their energies agreed within 0.13 meV per atom in nine of ten, but about one magnetic run in fifty ended in another state."}, "notes": ["The moments are spins alone, and a site's is that within a sphere whose radius is about 0.4 of its atom's shortest bond.", "The polarisation is averaged over about 0.1 eV.", "Moments that are too large can reverse the polarisation's sign, as they do in iron.", "Ho is calculated as trivalent, with its 4f electrons held in the core, so their moment and levels are left out. Its PAW file is pslibrary's, regenerated with an added f projector that was set by agreement with VASP.", "In our tests r²SCAN made most magnetic metals' net moments too large, a few by over half. A weak moment can be several times too large, and even a large one may not be real."], "caution": "Some of these results are doubtful; see the notes after them.", "values": {"magnetic_order_without_4f_moments": "ferromagnetic", "kind_of_order_is_decided_in_this_method": true, "net_moment_without_4f_moments_μB_per_formula_unit": 5.0, "magnetisation_without_4f_moments_T": 0.76, "site_moments_without_4f_moments_μB": {"Fe": 2.58, "Si": -0.06}, "spin_polarisation_at_fermi_level_percent_without_4f_moments": 10, "list_of_orders": [{"order": "parallel spins", "energy_meV_per_magnetic_atom": 0}, {"order": "spins opposed in none of the Fe–Fe pairs at 2.72 Å and all at 5.22 Å", "energy_meV_per_magnetic_atom": 42}, {"order": "spins opposed in half of the Fe–Fe pairs at 2.72 Å and all at 5.22 Å", "energy_meV_per_magnetic_atom": 146}, {"order": "spins opposed in half of the Fe–Fe pairs at 2.72 Å and none at 5.22 Å", "energy_meV_per_magnetic_atom": 164}, {"order": "spins opposed in all of the Fe–Fe pairs at 2.72 Å and none at 5.22 Å", "energy_meV_per_magnetic_atom": 201}]}, "structure": {"cell": {"a": 3.842, "c": 10.43}, "sites": [["Ho", "2a", 0, 0, 0], ["Fe", "4d", 0, 0.5, 0.25], ["Si", "4e", 0, 0, 0.3863]], "relaxed_in": "r²SCAN", "starting_structure": "a calculated one from the Materials Project"}, "ground_state": {"method": "r²SCAN", "program": "our DFT code", "energy_above_hull_meV_per_atom": 0}, "notes_on_the_results": {"notes": ["By their coarse meshes of k-points, the list's energies can be several meV off.", "This is the lowest state found from 21 collinear starts. The list's distances and energies, per Fe, are from rougher runs with fewer k-points, on one structure close to the final one. With the two compared states relaxed and with the full k-points, the best other state lies 39 meV per Fe higher. The list leaves out further states, from +262 up."]}}